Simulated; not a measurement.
{"formula": "Gd2(CN2)NI", "space_group": "Cmmm", "property": "magnetic ground state among collinear orders", "method": {"name": "r²SCAN", "program": "dft", "known_error": "On compounds whose moments are Gd's in our tests, it told rightly whether a magnet has a net moment or is an antiferromagnet in 74 of 88, and gave a net moment to 14 of the 68 antiferromagnets. Its competing phases and elements may have used any of our builds. Put on one zero, their energies agreed within 0.13 meV per atom in nine of ten, but about one magnetic run in fifty ended in another state."}, "notes": ["The moments are spins alone, and a site's is that within a sphere whose radius is about 0.4 of its atom's shortest bond.", "A label such as Gd1 counts that element's sites, in the structure's order.", "The values with spin–orbit coupling rest on a further run, with no atom moved and the spins started along c. All the others leave it out.", "The gap in r²SCAN is typically 20 to 30% too narrow, by our tests."], "caution": "Some of these results are doubtful; see the notes after them.", "values": {"magnetic_order": "antiferromagnetic", "kind_of_order_is_decided_in_this_method": true, "net_moment_μB_per_formula_unit": 0.0, "site_moments_μB": {"Gd1": [6.84, -6.84], "Gd2": [6.85, -6.85]}, "with_spin_orbit": {"sizes_of_spin_moments_μB": {"Gd": 6.82}}, "without_it_on_the_same_k_points": {"sizes_of_spin_moments_μB": {"Gd": 6.84}}, "list_of_orders": [{"order": "the ground state's order (spins opposed in all of the Gd2–Gd2 pairs at 3.53 Å, all of the Gd1–Gd1 pairs at 4.27 Å, all at 5.18 Å and none of the Gd2–Gd2 pairs at 5.71 Å)", "energy_meV_per_magnetic_atom": -4.3}, {"order": "spins opposed in all of the Gd2–Gd2 pairs at 3.53 Å, all of the Gd1–Gd1 pairs at 4.27 Å, all at 5.18 Å and all of the Gd2–Gd2 pairs at 5.71 Å", "energy_meV_per_magnetic_atom": -4.3}, {"order": "spins opposed in all of the Gd2–Gd2 pairs at 3.53 Å, none of the Gd1–Gd1 pairs at 4.27 Å, all at 5.18 Å and half of the Gd2–Gd2 pairs at 5.71 Å", "energy_meV_per_magnetic_atom": -4.1}, {"order": "parallel spins", "energy_meV_per_magnetic_atom": 0}]}, "structure": {"cell": {"a": 9.448, "b": 13.491, "c": 3.846}, "sites": [["Gd", "4g", 0.2258, 0, 0], ["Gd", "4j", 0, 0.3691, 0.5], ["C", "4e", 0.25, 0.25, 0], ["N", "4h", 0.3491, 0, 0.5], ["N", "8p", 0.1723, 0.3232, 0], ["I", "4j", 0, 0.1305, 0.5]], "relaxed_in": "r²SCAN", "starting_structure": "a calculated one, made by putting other elements into a structure from the Materials Project or the Crystallography Open Database and relaxing it with the learned potential PET-OMat"}, "ground_state": {"method": "r²SCAN", "program": "dft", "energy_above_hull_meV_per_atom": 0}, "notes_on_the_results": {"notes": ["By their coarse meshes of k-points, the list's energies can be several meV off.", "Spins are opposed in all of the Gd2–Gd2 pairs at 3.53 Å and in half of the Gd1–Gd2 pairs at 3.68 Å.", "This is the lowest state found from 24 collinear starts. The list's distances and energies, per Gd, are from rougher runs with fewer k-points, on the structure relaxed from parallel spins. With the full k-points, and relaxed only where that promised a gain, this state lies 4.3 meV per Gd below parallel spins. Relaxing this order promised next to no gain, so its structure is the one to which the parallel start relaxed. The list leaves out further states, from −3.9 up."]}}